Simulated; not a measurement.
{"formula": "AgCuGeSe3", "space_group": "Cc", "property": "band gap", "method": {"name": "HSE06, without phonons or spin–orbit coupling, but for the values that name the coupling", "program": "dft", "known_error": "In our tests on 80 compounds of Cu or Ag, HSE06 missed the measured gap by 0.35 eV on average, and was usually too narrow."}, "notes": ["The change that spin–orbit coupling makes to the gap is from HSE06 made self-consistent with it.", "Coordinates of k are in the reciprocal axes of the conventional cell."], "values": {"band_gap_eV": 0.45, "gap_type": "direct", "valence_top_at": "Γ", "conduction_bottom_at": "Γ", "least_direct_gap_eV": 0.45, "band_gap_with_spin_orbit_eV": 0.4, "gap_type_with_spin_orbit": "indirect, but nearly direct", "valence_top_with_spin_orbit_at": "near k = (0, 0.06, 0)", "least_direct_gap_with_spin_orbit_eV": 0.42}, "structure": {"cell": {"a": 7.029, "b": 12.172, "c": 7.079, "beta": 111.36}, "sites": [["Ag", "4a", 0, 0.2505, 0], ["Cu", "4a", -0.0023, 0.0849, 0.4864], ["Ge", "4a", 0.0222, 0.417, 0.5151], ["Se", "4a", 0.3703, 0.0724, 0.6349], ["Se", "4a", 0.3823, 0.4305, 0.6252], ["Se", "4a", 0.4028, 0.2474, 0.103]], "relaxed_in": "r²SCAN", "starting_structure": "a calculated one from the Materials Project"}, "ground_state": {"method": "r²SCAN", "program": "dft", "energy_above_hull_meV_per_atom": 20, "band_gap_eV": 0.09, "magnetic_order": "none"}, "run_times": {"this_property": ["HSE06 single point with band energies, 6 runs (12 atoms): from 39 s (20 k-points, bands at 3 k-points) to 80 s (63 k-points, bands at 4 k-points) on 16 vCPUs, summing to 6.2 min.", "HSE06 single point, 3 runs (12 atoms): from 47 s (20 k-points) to 3.0 min (63 k-points) on 16 vCPUs (AMD EPYC), summing to 5.0 min.", "r²SCAN+SOC single point with band energies (12 atoms, 48 k-points, with a search for the band edges over many further k-points): 42 s on 16 vCPUs (AMD EPYC).", "HSE06+SOC single point with band energies, 2 runs (12 atoms, 36 k-points): 4.7 min (bands at 5 k-points) and 5.1 min (bands at 3 k-points) on 32 vCPUs (AMD EPYC).", "Together these used 8.4 vCPU-hours."]}}